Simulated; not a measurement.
{"series": "Competing phases: rutile TiO₂ with 1 Y for Ti and 1 M for Ti in 8 formula units, in the lowest arrangement found, stress-free", "what_changes": "M", "about": "These values are gathered from the members' own records, and the series may have further members that aren't given here. A pair of members is compared in the methods that have both. The methods disagree on it if two put it in opposite orders, each by more than any stated margin, and it's otherwise too close to tell if one is within that margin. Signs are counted likewise. A percentage is null where the mean size is within the margin. Agreement between methods doesn't show that they're right.", "quantities": [{"quantity": "the anatase phase's energy over the rutile one's, in meV per formula unit", "methods_and_checks": ["DFT in VASP at 0 K, in small ordered cells, from structures that the learned potential PET-MAD proposed. Each functional has its own relaxations, but for HSE06, which is on the r²SCAN+rVV10 structures. Of the checks against measurements that bear on such cells, r²SCAN+rVV10 passed none and missed 1, as the members' records say. A doped cell is one arrangement in one shape of cell, either of which can decide the sign of a change. Every method here puts undoped anatase, brookite and α-PbO₂-type TiO₂ below rutile, though all three are measured to lie above it."], "members": [{"member": "P", "note": "As the cell repeats, its added Y and P atoms form endless rows of sites under 4.7 Å apart. The anatase cell is partly rebuilt, since its framework has 1 bond that the ideal phase lacks.", "r²SCAN+rVV10": -15.8, "PBEsol": -62.1, "LDA": -63.9, "HSE06": -60.2}, {"member": "Sb", "note": "As the cell repeats, its added Sb and Y atoms form endless sheets of sites under 4.7 Å apart.", "r²SCAN+rVV10": 34.5, "PBEsol": -18.7, "LDA": 7.5, "HSE06": -53.9}, {"member": "Ta", "note": "As the cell repeats, its added Y and Ta atoms form endless rows of sites under 4.7 Å apart.", "r²SCAN+rVV10": -10.4, "PBEsol": -66.6, "LDA": -39.2, "HSE06": -100.0}, {"member": "V", "note": "As the cell repeats, its added Y and V atoms form endless rows of sites under 4.7 Å apart. The functionals end in different forms of the rutile cell, whose framework's bonds number 47 in r²SCAN+rVV10, 44 in PBEsol and 47 in the LDA.", "r²SCAN+rVV10": -9.2, "PBEsol": -59.6, "LDA": -42.5, "HSE06": -87.7}], "agreement": {"margin": 1.5, "all methods": {"on_each_member's_sign": {"agree": 3, "disagree": 1}, "on_each_pair's_order": {"agree": 3, "disagree": 3}}, "PBEsol against r²SCAN+rVV10": {"on_each_member's_sign": {"agree": 3, "disagree": 1}, "on_each_pair's_order": {"agree": 4, "disagree": 1, "too_close_to_tell": 1}, "mean_difference": -51.5, "mean_absolute_difference_as_percent_of_the_mean_size": 294.8, "mean_absolute_difference_in_changes_between_members_as_percent_of_their_mean_size": 21.4}, "LDA against r²SCAN+rVV10": {"on_each_member's_sign": {"agree": 4, "disagree": 0}, "on_each_pair's_order": {"agree": 5, "disagree": 0, "too_close_to_tell": 1}, "mean_difference": -34.3, "mean_absolute_difference_as_percent_of_the_mean_size": 196.3, "mean_absolute_difference_in_changes_between_members_as_percent_of_their_mean_size": 44.6}, "HSE06 against r²SCAN+rVV10": {"on_each_member's_sign": {"agree": 3, "disagree": 1}, "on_each_pair's_order": {"agree": 3, "disagree": 2, "too_close_to_tell": 1}, "mean_difference": -75.2, "mean_absolute_difference_as_percent_of_the_mean_size": 430.5, "mean_absolute_difference_in_changes_between_members_as_percent_of_their_mean_size": 95.7}}}, {"quantity": "the α-PbO₂-type phase's energy over the rutile one's, in meV per formula unit", "methods_and_checks": ["DFT in VASP at 0 K, in small ordered cells, from structures that the learned potential PET-MAD proposed. Each functional has its own relaxations, but for HSE06, which is on the r²SCAN+rVV10 structures. Of the checks against measurements that bear on such cells, r²SCAN+rVV10 passed none and missed 1, as the members' records say. A doped cell is one arrangement in one shape of cell, either of which can decide the sign of a change. Every method here puts undoped anatase, brookite and α-PbO₂-type TiO₂ below rutile, though all three are measured to lie above it."], "members": [{"member": "P", "note": "As the cell repeats, its added Y and P atoms form endless rows of sites under 4.7 Å apart. The α-PbO₂-type cell ends in another form in PBEsol than in r²SCAN+rVV10 and the LDA, so their values are for different structures, in which some distances differ by about 1.2 Å or more, even at one volume. The α-PbO₂-type cell is partly rebuilt, since in r²SCAN+rVV10 and the LDA its framework has 2 bonds that the ideal phase lacks. The α-PbO₂-type cell is partly rebuilt, since in PBEsol its framework has 4 bonds that the ideal phase lacks. HSE06's energy for the α-PbO₂-type cell isn't for the form that r²SCAN+rVV10 kept, but for another of that functional's relaxed forms, which HSE06 puts 8 meV per formula unit lower. ", "r²SCAN+rVV10": -66.9, "PBEsol": -52.6, "LDA": -72.0, "HSE06": -39.1}, {"member": "Sb", "note": "As the cell repeats, its added Sb and Y atoms form endless sheets of sites under 4.7 Å apart.", "r²SCAN+rVV10": -68.0, "PBEsol": -56.4, "LDA": -73.7, "HSE06": -39.5}, {"member": "Ta", "note": "As the cell repeats, its added Y and Ta atoms form endless rows of sites under 4.7 Å apart. The α-PbO₂-type cell is partly rebuilt, since its framework has 4 bonds that the ideal phase lacks.", "r²SCAN+rVV10": -94.0, "PBEsol": -79.7, "LDA": -122.5, "HSE06": -43.5}, {"member": "V", "note": "As the cell repeats, its added Y and V atoms form endless rows of sites under 4.7 Å apart. The functionals end in different forms of the rutile cell, whose framework's bonds number 47 in r²SCAN+rVV10, 44 in PBEsol and 47 in the LDA. The α-PbO₂-type cell is partly rebuilt, since its framework has 1 bond that the ideal phase lacks.", "r²SCAN+rVV10": -74.2, "PBEsol": -54.8, "LDA": -83.6, "HSE06": -26.3}], "agreement": {"margin": 1.5, "all methods": {"on_each_member's_sign": {"agree": 4, "disagree": 0}, "on_each_pair's_order": {"agree": 3, "disagree": 2, "too_close_to_tell": 1}}, "PBEsol against r²SCAN+rVV10": {"on_each_member's_sign": {"agree": 4, "disagree": 0}, "on_each_pair's_order": {"agree": 4, "disagree": 1, "too_close_to_tell": 1}, "mean_difference": 14.9, "mean_absolute_difference_as_percent_of_the_mean_size": 19.7, "mean_absolute_difference_in_changes_between_members_as_percent_of_their_mean_size": 26.7}, "LDA against r²SCAN+rVV10": {"on_each_member's_sign": {"agree": 4, "disagree": 0}, "on_each_pair's_order": {"agree": 5, "disagree": 0, "too_close_to_tell": 1}, "mean_difference": -12.2, "mean_absolute_difference_as_percent_of_the_mean_size": 16.1, "mean_absolute_difference_in_changes_between_members_as_percent_of_their_mean_size": 84.5}, "HSE06 against r²SCAN+rVV10": {"on_each_member's_sign": {"agree": 4, "disagree": 0}, "on_each_pair's_order": {"agree": 3, "disagree": 2, "too_close_to_tell": 1}, "mean_difference": 38.7, "mean_absolute_difference_as_percent_of_the_mean_size": 51.0, "mean_absolute_difference_in_changes_between_members_as_percent_of_their_mean_size": 100.0}}}]}